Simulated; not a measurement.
{"compound": "In2(OtBu)6", "formula": "C24H54In2O6", "g_per_mol": 668.3, "ligands_with_charges_guessed_from_their_bond_lengths": {"OtBu": "CC(C)(C)[O-], bound 4 by 1 O, 2 by 1 O to 2 metal atoms"}, "crystal": "The start is a measured structure (at 223 K, Seigi Suh and David M. Hoffman, 2000, doi:10.1021/ja000845a; COD 4116166). Some of its sites were disordered, and only one of each was kept. As it's used here, it's in P-1 and is made of molecules, with 1 C24H54In2O6 in a primitive cell.", "method": "Plane-wave PAW DFT in VASP 6.6.1, at 520 eV, without spin–orbit coupling. rev-vdW-DF2 relaxed the crystal, with its cell and in its starting symmetry unless a mode at Γ proved clearly unstable, and the free molecule. r²SCAN-D4, r²SCAN+rVV10 and, in all but the dearest crystals, PBE0-D4 are single points on those structures. The compound is taken to stay this crystal and to evaporate whole: melting, other crystal forms, the loss of a ligand and decomposition weren't calculated, so a value doesn't show that it can be sublimed. Each molecule is in a cube that keeps it over 9 Å from its images, with a dipole correction. The crystal's k-mesh is 2×2×2 for its energies, in a primitive cell of 9.7×9.8×10.0 Å. PBE0's exact exchange is cut off at 7 Å in both phases. No other size of molecule was tried in the vapour. Every method shares rev-vdW-DF2's harmonic vibrations. The crystal has no thermal expansion or disorder, which overstates the entropy of sublimation and the pressure. The gas is ideal, with one conformer and any mirror image. Above its melting point the real pressure is the liquid's, which is lower. The vibrations come from finite differences, of 0.007 Å in the gas and 0.015 Å in the crystal, in a cell of 258 atoms at one k-point, with Phonopy and no dipole–dipole correction. Imaginary modes count as real, and none as under 8 cm⁻¹. By our own approximation, each group that can turn has a weak further spring, so that its entropy tends to a free rotor's and doesn't grow without limit.", "known_errors": ["In a check against measurements, rev-vdW-DF2 met our marks for enthalpies and temperatures, but missed our mark for changes between like compounds. They're mostly halides, carbonyls, cyclopentadienyls and β-diketonates, with no amide or alkoxide. Some vibrations, single points and gases' shapes were redone after its first scores.", "On 69 measured crystals the enthalpy's mean error was 13% in rev-vdW-DF2, 13% in r²SCAN-D4, 19% in r²SCAN+rVV10 and 11% in PBE0-D4, with biases of +8%, +3%, +17% and +3%. Part of that is the measurements', as two of one compound differ by 13% on average, in the 39 that have several. In rev-vdW-DF2 the change between 92 like pairs was off by 14 kJ/mol (81% of its mean size), with the right sign in 40 of the 53 changes of 10 kJ/mol or more.", "On 29, the kelvins at which a measured pressure is reached were off by 8%, 12%, 8% and 12%, in that order of methods, and the pressures by a mean 1.0, 1.6, 1.0 and 1.7 powers of ten. For the 16 metal-organics, hypothetical packings included, log10 of the calculated pressure over the measured one averaged +1.2, +1.9, +0.1 and +2.4, and 9 M(acac)3's entropies of sublimation were 12 to 20% too high, which r²SCAN+rVV10's high enthalpies offset.", "Hypothetical packings were off by 24% in 25 enthalpies and 15% in 6 temperatures, in rev-vdW-DF2. The worst temperature, ZrBr4's, was off by -44%.", "A second DFT program, our DFT code, repeated 44 early crystals' static energies on the same structures. It differed by a mean 1.5% in r²SCAN+rVV10, but was always lower in rev-vdW-DF2: by 4 to 7% for compounds with carbon, and by up to 18% for halides.", "In small crystals, 680 eV (six tested) or finer grids (five) moved the static energies by 0.6% at most. Another 3 Å on the least vacuum and the mesh's least repeat (eleven) moved them by up to 0.3%, or 2% in SbI3. A larger cell for the vibrations moved six crystals' entropies by up to 1.6%, and their lowest optical modes by up to 7%, but in 39 whose first cell had forces of over 0.04 eV/Å it moved the entropy by up to 6%, and in 17 of those a low mode by 10 to 58%. ", "For a random 30 early molecules of over 35 atoms, a longer search of the gas's shapes, from another seed, gained at most 0.6 kJ/mol (0.3% of the static energy). "], "spin": {"net_unpaired_electrons": "0", "about": "No other spin of the crystal's own molecule was calculated. The monomer's spin was chosen separately."}, "sublimation": [{"change": "In2(OtBu)6, crystal → In2(OtBu)6, gas", "static_energy_kJ_per_mol": {"rev-vdW-DF2": 147.3, "r²SCAN-D4": 126.8, "r²SCAN+rVV10": 150.7, "PBE0-D4": 122.2, "range": "28.5 kJ/mol, 21% of their mean size"}, "enthalpy_at_298_K_kJ_per_mol": {"rev-vdW-DF2": 143.9, "r²SCAN-D4": 123.4, "r²SCAN+rVV10": 147.3, "PBE0-D4": 118.8, "range": "28.5 kJ/mol, 21% of their mean size"}, "entropy_at_298_K_and_1_bar_J_per_mol_K": 272, "zero_point_change_kJ_per_mol": -2.8}, {"change": "1/2 In2(OtBu)6, crystal → InC12H27O3 (the monomer), gas", "static_energy_kJ_per_mol": {"rev-vdW-DF2": 174.6, "r²SCAN-D4": 177.7, "r²SCAN+rVV10": 192.7, "PBE0-D4": 175.9, "range": "18.1 kJ/mol, 10% of their mean size"}, "enthalpy_at_298_K_kJ_per_mol": {"rev-vdW-DF2": 169.8, "r²SCAN-D4": 172.9, "r²SCAN+rVV10": 187.9, "PBE0-D4": 171.1, "range": "18.1 kJ/mol, 10% of their mean size"}, "entropy_at_298_K_and_1_bar_J_per_mol_K": 240, "zero_point_change_kJ_per_mol": -3.9}], "vapour_pressure_over_the_crystal": {"°C": [25, 125, 175, 225], "log10_Pa": {"r²SCAN-D4": [3.0, 4.8, 6.2], "r²SCAN+rVV10": [-6.6, -0.2, 2.0, 3.7], "PBE0-D4": [-1.6, 3.6, 5.3, 6.6]}, "K_at_which_it_is_133_Pa_(1_Torr)": {"rev-vdW-DF2": 442, "r²SCAN-D4": 378, "r²SCAN+rVV10": 452, "PBE0-D4": 364, "range": "88 K, 22% of their mean size"}, "share_of_the_molecules_there": {"In2(OtBu)6": {"rev-vdW-DF2": 1.0, "r²SCAN-D4": 1.0, "r²SCAN+rVV10": 1.0, "PBE0-D4": 1.0}, "InC12H27O3 (the monomer)": {"rev-vdW-DF2": 1.9e-05, "r²SCAN-D4": 3.2e-09, "r²SCAN+rVV10": 4.4e-07, "PBE0-D4": 7e-10}}}, "parts_of_the_first_static_energy_kJ_per_mol": {"parting_the_rigid_molecules_in_rev-vdW-DF2": 160.0, "their_relaxing_in_the_gas_in_rev-vdW-DF2": -12.7, "the_D4_term_of_r²SCAN-D4": 97.2, "the_D4_term_of_PBE0-D4": 150.1}, "in_rev-vdW-DF2": {"mean_bonds_Å": {"measured": {"In–O": 2.044}, "relaxed_crystal": {"In–O": 2.087}, "gas": {"In–O": 2.089}}, "crystal": {"density_g_per_cm3": 1.448, "short_contacts_between_molecules_Å": {"H···H": 2.26, "C···H": 2.87, "C···C": 3.7}, "lowest_optical_modes_at_Γ_cm-1": "33 35 35 46 49 51 56 57 60 63 67 71", "space_group": "P-1", "hall_symbol": "-P 1", "cell_Å_and_degrees": [9.682, 9.78, 10.011, 72.41, 69.273, 61.162], "fractional_sites": "In 0.5079 0.3324 0.6183; O 0.3229 0.2734 0.7461; O 0.7336 0.1877 0.6488; O 0.4769 0.5692 0.6060; C 0.1422 0.2612 0.6382; C 0.1092 0.5246 0.6644; C 0.0504 0.3339 0.8839; C 0.6641 0.0875 0.9069; C 0.7027 0.9399 0.7203; C 0.9415 0.9620 0.7422; C 0.3503 0.5999 0.8571; C 0.4147 0.8134 0.6724; C 0.6420 0.5572 0.7479; C 0.1581 0.3499 0.7305; C 0.7579 0.0456 0.7546; C 0.4721 0.6350 0.7211; H 0.0157 0.3082 0.6308; H 0.1818 0.1354 0.6861; H 0.2199 0.2693 0.5277; H 0.1188 0.5882 0.7322; H 0.9826 0.5823 0.6544; H 0.1874 0.5398 0.5548; H 0.0715 0.3850 0.9550; H 0.0797 0.2082 0.9287; H 0.9205 0.3950 0.8837; H 0.5319 0.1523 0.9144; H 0.7056 0.1622 0.9314; H 0.6822 0.9808 0.9905; H 0.7267 0.8279 0.7974; H 0.7685 0.9119 0.6101; H 0.5705 0.0002 0.7282; H 0.0088 0.9356 0.6316; H 0.9719 0.8502 0.8189; H 0.9809 0.0381 0.7669; H 0.2274 0.6578 0.8392; H 0.3464 0.6439 0.9480; H 0.3846 0.4715 0.8889; H 0.2959 0.8646 0.6467; H 0.5031 0.8411 0.5758; H 0.4013 0.8711 0.7581; H 0.6835 0.4279 0.7771; H 0.6412 0.6034 0.8360; H 0.7307 0.5810 0.6502"}, "gas": {"In2(OtBu)6": {"search": "The learned potential OrbMol-v2 relaxed 40 shaken starts, with any groups turned, and no other isomer tried. DFT relaxed the shape that it has in the crystal's start, and the potential's lowest. The second ended lower, by 7.8 kJ/mol.", "ligand_atoms_at_bonding_distance": "In has 4 O (×2)", "dipole_D": 0.0, "symmetry_within_0.3_Å": {"symmetry_number": 1}, "lowest_modes_cm-1": "7 25 25 34 37 40 44 45 48 51 51 55", "structure_Å": "In -0.951 -1.309 0.407; In 0.951 1.309 -0.407; O -1.092 -1.992 2.309; O -2.170 -1.864 -1.107; O 1.092 1.992 -2.309; O 2.170 1.864 1.107; O 0.927 -0.849 -0.524; O -0.927 0.849 0.524; C -0.488 -2.643 4.498; C 1.289 -1.875 2.893; C 0.128 -4.081 2.532; C -2.582 -4.223 -0.678; C -4.102 -2.456 0.265; C -4.010 -2.839 -2.221; C -1.289 1.875 -2.893; C -0.128 4.081 -2.532; C 0.488 2.643 -4.498; C 2.582 4.223 0.678; C 4.102 2.456 -0.265; C 4.010 2.839 2.221; C 1.591 -3.087 -1.125; C 2.980 -1.086 -1.752; C 0.763 -1.484 -2.883; C -1.591 3.087 1.125; C -2.980 1.086 1.752; C -0.763 1.484 2.883; C -0.031 -2.641 3.034; C -3.206 -2.844 -0.916; C 0.031 2.641 -3.034; C 3.206 2.844 0.916; C 1.562 -1.631 -1.588; C -1.562 1.631 1.588; H -0.613 -1.610 4.857; H 0.247 -3.151 5.141; H -1.455 -3.161 4.589; H 1.610 -1.830 1.839; H 2.094 -2.362 3.468; H 1.185 -0.842 3.258; H 0.438 -4.092 1.475; H -0.829 -4.617 2.618; H 0.890 -4.628 3.112; H -1.911 -4.483 -1.512; H -3.352 -5.007 -0.594; H -1.999 -4.225 0.259; H -4.940 -3.162 0.384; H -4.518 -1.448 0.108; H -3.526 -2.462 1.208; H -4.432 -1.839 -2.397; H -4.832 -3.570 -2.183; H -3.353 -3.090 -3.067; H -2.094 2.362 -3.468; H -1.185 0.842 -3.258; H -1.610 1.830 -1.839; H 0.829 4.617 -2.618; H -0.890 4.628 -3.112; H -0.438 4.092 -1.475; H 1.455 3.161 -4.589; H 0.613 1.610 -4.857; H -0.247 3.151 -5.141; H 1.999 4.225 -0.259; H 1.911 4.483 1.512; H 3.352 5.007 0.594; H 4.940 3.162 -0.384; H 4.518 1.448 -0.108; H 3.526 2.462 -1.208; H 3.353 3.090 3.067; H 4.432 1.839 2.397; H 4.832 3.570 2.183; H 2.139 -3.186 -0.176; H 2.083 -3.721 -1.879; H 0.565 -3.472 -0.992; H 3.524 -1.128 -0.796; H 2.953 -0.043 -2.109; H 3.535 -1.675 -2.499; H -0.283 -1.795 -2.727; H 1.204 -2.109 -3.677; H 0.783 -0.436 -3.215; H -2.139 3.186 0.176; H -2.083 3.721 1.879; H -0.565 3.472 0.992; H -3.535 1.675 2.499; H -3.524 1.128 0.796; H -2.953 0.043 2.109; H 0.283 1.795 2.727; H -1.204 2.109 3.677; H -0.783 0.436 3.215"}, "InC12H27O3 (the monomer)": {"search": "The learned potential OrbMol-v2 relaxed 40 shaken starts, with its groups turned and its ligands swung about the metal. DFT relaxed the shape that it has in the crystal's start, and the potential's lowest. They ended within 0.3 kJ/mol.", "net_unpaired_electrons": 0, "ligand_atoms_at_bonding_distance": "In has 3 O", "dipole_D": 0.0, "symmetry_within_0.3_Å": {"symmetry_number": 3}, "lowest_modes_cm-1": "19 27 27 36 41 41 63 63 108 110 133 133", "structure_Å": "In 0.000 0.000 0.000; O 1.701 1.075 0.021; O -1.424 0.341 1.382; O -0.278 -1.416 -1.403; C 2.161 1.093 -2.374; C 3.222 -0.616 -0.859; C 3.843 1.816 -0.644; C 0.011 1.018 3.235; C -1.050 2.728 1.720; C -2.489 1.329 3.243; C -1.641 -2.966 -0.103; C -2.702 -1.257 -1.618; C -1.354 -3.145 -2.600; C 2.721 0.827 -0.974; C -1.219 1.360 2.388; C -1.502 -2.186 -1.414; H 2.940 0.979 -3.145; H 1.762 2.117 -2.432; H 1.353 0.379 -2.610; H 3.580 -0.811 0.164; H 4.050 -0.809 -1.560; H 2.412 -1.328 -1.098; H 4.217 1.637 0.375; H 3.465 2.847 -0.698; H 4.680 1.709 -1.351; H 0.926 1.042 2.617; H -0.100 0.015 3.673; H 0.146 1.743 4.054; H -0.964 3.531 2.469; H -1.918 2.943 1.077; H -0.134 2.748 1.104; H -3.370 1.544 2.620; H -2.436 2.077 4.050; H -2.618 0.334 3.693; H -1.749 -2.273 0.750; H -2.531 -3.616 -0.116; H -0.753 -3.596 0.057; H -2.808 -0.567 -0.762; H -2.571 -0.668 -2.539; H -3.641 -1.827 -1.701; H -0.472 -3.786 -2.458; H -2.244 -3.786 -2.699; H -1.223 -2.576 -3.532"}}}, "doubts": ["Some of these results are doubtful; see the notes after them."], "notes_on_the_results": {"doubts": ["Free In2(OtBu)6 has 1 mode under 15 cm⁻¹ in size. Unless it's only a group's turning, such a mode swings too far in the harmonic model, and each may overstate the pressure two to four times."]}, "run_times": ["r²SCAN single point on a molecule, to choose its spin, in VASP (86 atoms): 74 s on 32 vCPUs (Intel Xeon).", "rev-vdW-DF2 relaxation of a crystal and its cell in VASP (86 atoms): 861 s on 16 vCPUs (AMD EPYC).", "rev-vdW-DF2 force constants of a crystal by finite differences in VASP, 9 runs (258 atoms): 2,262 to 2,980 s each on 32 vCPUs (AMD EPYC, Intel Xeon).", "phonons and free energies from the force constants, in Phonopy (86 atoms): 4 s on 4 vCPUs (AMD EPYC).", "single points on a crystal, up to r²SCAN+rVV10, in VASP (86 atoms): 358 s on 16 vCPUs (AMD EPYC).", "single points on a crystal, up to PBE0, in VASP (86 atoms): 2,747 s on 16 vCPUs (AMD EPYC).", "rev-vdW-DF2 single point on a molecule in its crystal's shape, in VASP (86 atoms): 141 s on 32 vCPUs (AMD EPYC).", "a search of a molecule's shapes, with the learned potential OrbMol-v2, 3 runs (43 to 86 atoms): 69 to 362 s each on 8 vCPUs (AMD EPYC, Intel Xeon).", "rev-vdW-DF2 relaxation of a molecule in VASP, 2 runs (86 atoms): 616 to 1,031 s each on 32 vCPUs (AMD EPYC).", "rev-vdW-DF2 force constants of a molecule by finite differences in VASP, 12 runs (86 atoms): 1,252 to 1,936 s each on 32 vCPUs (AMD EPYC, Intel Xeon).", "single points on a molecule, up to r²SCAN+rVV10, in VASP (86 atoms): 592 s on 32 vCPUs (AMD EPYC).", "single points on a molecule, up to PBE0, in VASP (86 atoms): 1,147 s on 32 vCPUs (AMD EPYC).", "r²SCAN single point on a molecule, to choose its spin, in VASP (43 atoms): 56 s on 16 vCPUs (AMD EPYC).", "rev-vdW-DF2 relaxation of a molecule in VASP, 2 runs (43 atoms): 463 to 1,110 s each on 16 vCPUs (AMD EPYC).", "rev-vdW-DF2 force constants of a molecule by finite differences in VASP, 2 runs (43 atoms): 1,756 to 2,328 s each on 16 vCPUs (AMD EPYC).", "single points on a molecule, up to r²SCAN+rVV10, in VASP (43 atoms): 470 s on 16 vCPUs (AMD EPYC).", "single points on a molecule, up to PBE0, in VASP (43 atoms): 519 s on 16 vCPUs (AMD EPYC)."]}